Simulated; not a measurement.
{"guest": "Si", "face": "C54-TiSi₂(131)", "about": "Si in place of Ti, from the face inwards. That bears on whether it gathers at the face of a growing film of TiSi2, or is buried in it. The face was cut from the crystal with a = 4.81, b = 8.27, c = 8.54 Å, with Si and Ti outermost.", "method": "Plane-wave PAW DFT in VASP 6.6.1, with its usual datasets at 450 eV. rev-vdW-DF2 made the structures, from the proposals of the learned potential PET-MAD. RPBE, BEEF-vdW and r²SCAN+rVV10 are single points on those, with all lengths scaled to each one's own lattice. The face is an ideal one, in a small cell with no other defect, and energies are electronic unless they say otherwise. The slab is Ti20Si40, 9.8 Å thick with its lowest 18 atoms held, in a cell of 0.74 nm² by 23.3 Å. Its k-mesh is 3×2 shifted for structures and 4×4 shifted for energies, which are extrapolated from a Gaussian smearing of 0.2 eV, and have a dipole correction. The slab's runs have no spin, and each state was tested for a magnet from one start in rev-vdW-DF2. Against rev-vdW-DF2's, lengths are +0.7% in RPBE, -0.1% in BEEF-vdW, -0.4% in r²SCAN+rVV10. The guest is counted from solid Si, and the atom that it replaces from solid Ti, which needn't be in equilibrium with this compound.", "search": "One Ti atom was replaced in each of 4 of its planes. At each site, PET-MAD relaxed 32 starts up to 1.5 Å off the site, and DFT the lowest one or two that stayed within 2.4 Å of it and left the other atoms on theirs. Any structure in which whole planes of the film had slid was set aside, even if lower, since these values are for the unfaulted film. The guest may be lower between the atoms, on top of the face, or where a neighbour has filled the site, none of which is sought here, and nor is any barrier.", "known_errors": ["Our check against measurements, mostly quoted ones, had only lone atoms in pure metals, with no halogen and only two on a lattice site. It added the interstitials' zero-point energies. For the deepest H's energy against the enthalpy of solution in the bulk, in 14 cases (H), rev-vdW-DF2 was off by a mean 0.11 eV (24% of their mean size), and by 21% in the changes between them, which met our mark. The first figure is 42% in RPBE, 52% in BEEF-vdW and 23% in r²SCAN+rVV10. For the face's state against the deepest, beside the enthalpy of segregation, in 15 cases (C, S, Si and H), rev-vdW-DF2 was off by a mean 0.29 eV (23% of their mean size), and by 56% in the changes between them, which missed our mark. The first figure is 25% in RPBE, 25% in BEEF-vdW and 30% in r²SCAN+rVV10. Those on a lattice site were off by 0.70 eV (50%) and 0.75 eV (79%), against measurements that we had marked beforehand as weak.", "In random samples, the differences between a case's states and tops moved by a mean 0.01 eV (1% of their mean size) and at most 0.10 eV, in 174 cases, with two more k-points each way in rev-vdW-DF2. Lone atoms' formation energies then moved by a mean 0.01 eV (1% of their mean size) and at most 0.14 eV, in 171 cases. The Bader charges' grid wasn't tested.", "Our DFT code, a second code with its own datasets, differed on the energies between states and tops by a mean 0.02 eV (1% of their mean size) and at most 0.14 eV, in 122 cases, and in r²SCAN+rVV10 by a mean 0.02 eV (1% of their mean size) and at most 0.15 eV, in 122 cases. It didn't repeat the formation energies.", "On lattice sites, a larger slab moved those differences in rev-vdW-DF2 by a mean 0.11 eV (13% of their mean size) and at most 0.53 eV, in 18 cases, and the formation energies by a mean 0.09 eV (5% of their mean size) and at most 0.59 eV, in 20 cases.", "Between the atoms, a larger slab moved those differences in rev-vdW-DF2 by a mean 0.08 eV (4% of their mean size) and at most 0.37 eV, in 9 cases, and the formation energies by a mean 0.05 eV (4% of their mean size) and at most 0.20 eV, in 9 cases.", "With three times the starts, on the same potential, 1 of 119 states and 1 of 15 tops were new or over 0.05 eV lower."], "sites": [{"site_under_the_outermost_atoms_Å": 0.0, "the_guest_lies": "in the site", "formation_energy_eV": {"rev-vdW-DF2": 1.33, "RPBE": 1.36, "BEEF-vdW": 1.41, "r²SCAN+rVV10": 1.53, "range": "0.20 eV, 14% of their mean size", "signs": "agree"}, "energy_over_that_at_4.6_Å_eV": {"rev-vdW-DF2": -2.48, "RPBE": -2.35, "BEEF-vdW": -2.44, "r²SCAN+rVV10": -2.67, "range": "0.32 eV, 13% of their mean size", "signs": "agree"}, "in_rev-vdW-DF2": {"move_off_the_site_Å": 0.33, "height_over_the_clean_face's_outermost_atoms_Å": -0.38, "nearest_neighbours_Å": {"Si": [2.54, 2.57, 2.59, 2.63, 2.7, 2.84, 3.07], "Ti": [2.82, 3.08]}, "bader_charge_e": -0.18, "largest_move_of_a_film_atom_Å": 0.29, "it_and_its_neighbours_Å": "Si 0.00 0.00 -0.38; Si -1.52 -2.02 -0.59; Si 1.52 0.60 -2.36; Si 0.66 2.49 -0.69; Si -1.47 0.66 -2.46; Si 1.61 -2.16 -0.46; Ti 0.04 -1.43 -2.80; Si 2.82 0.04 -0.02; Si -3.02 0.16 0.15; Ti -1.99 2.35 -0.60"}}, {"site_under_the_outermost_atoms_Å": 0.6, "the_guest_lies": "in the site", "formation_energy_eV": {"rev-vdW-DF2": 2.67, "RPBE": 2.64, "BEEF-vdW": 2.73, "r²SCAN+rVV10": 3.07, "range": "0.43 eV, 15% of their mean size", "signs": "agree"}, "energy_over_that_at_4.6_Å_eV": {"rev-vdW-DF2": -1.14, "RPBE": -1.07, "BEEF-vdW": -1.12, "r²SCAN+rVV10": -1.12, "range": "0.07 eV, 6% of their mean size", "signs": "agree"}, "in_rev-vdW-DF2": {"move_off_the_site_Å": 0.64, "height_over_the_clean_face's_outermost_atoms_Å": -0.63, "nearest_neighbours_Å": {"Si": [2.41, 2.42, 2.45, 2.73, 2.74, 2.89, 2.91], "Ti": [2.68]}, "bader_charge_e": -0.21, "largest_move_of_a_film_atom_Å": 0.71, "it_and_its_neighbours_Å": "Si 0.00 0.00 -0.63; Si -1.52 1.72 0.09; Si 1.59 1.67 0.11; Si -0.21 -2.40 -0.18; Ti 0.10 2.09 -2.31; Si -1.35 0.06 -3.01; Si 1.56 0.07 -2.89; Si -2.82 -0.59 -0.60; Si 2.84 -0.60 -0.61"}}, {"site_under_the_outermost_atoms_Å": 2.8, "the_guest_lies": "beside or over the vacancy, rather than in it", "formation_energy_eV": {"rev-vdW-DF2": 3.59, "RPBE": 3.54, "BEEF-vdW": 3.74, "r²SCAN+rVV10": 4.01, "range": "0.47 eV, 13% of their mean size", "signs": "agree"}, "energy_over_that_at_4.6_Å_eV": {"rev-vdW-DF2": -0.22, "RPBE": -0.17, "BEEF-vdW": -0.11, "r²SCAN+rVV10": -0.19, "range": "0.11 eV, 64% of their mean size", "signs": "agree"}, "in_rev-vdW-DF2": {"move_off_the_site_Å": 1.35, "height_over_the_clean_face's_outermost_atoms_Å": -1.67, "nearest_neighbours_Å": {"Si": [2.41, 2.46, 2.56, 2.61, 2.65], "Ti": [2.44, 2.5]}, "bader_charge_e": -0.27, "largest_move_of_a_film_atom_Å": 1.01, "it_and_its_neighbours_Å": "Si 0.00 0.00 -1.67; Si 1.18 -0.46 0.38; Ti -0.56 1.71 -0.02; Si -1.32 -1.97 -2.29; Ti 1.43 -1.97 -2.24; Si 0.74 2.35 -2.36; Si 2.29 0.34 -2.88; Si -2.10 -0.31 -0.09"}}, {"site_under_the_outermost_atoms_Å": 4.6, "the_guest_lies": "in the site", "formation_energy_eV": {"rev-vdW-DF2": 3.81, "RPBE": 3.71, "BEEF-vdW": 3.85, "r²SCAN+rVV10": 4.2, "range": "0.49 eV, 13% of their mean size", "signs": "agree"}, "in_rev-vdW-DF2": {"move_off_the_site_Å": 0.22, "height_over_the_clean_face's_outermost_atoms_Å": -4.7, "nearest_neighbours_Å": {"Si": [2.44, 2.48, 2.7, 2.74, 2.82, 2.86, 2.87, 2.9, 2.9]}, "bader_charge_e": -0.04, "largest_move_of_a_film_atom_Å": 0.22, "it_and_its_neighbours_Å": "Si 0.00 0.00 -4.70; Si -1.42 -1.90 -5.25; Si 1.52 -1.91 -5.12; Si 0.73 2.56 -5.16; Si -0.57 1.99 -2.90; Si -2.80 0.27 -4.58; Si -1.38 -0.47 -2.24; Si 1.50 0.83 -7.01; Si 2.88 0.27 -4.57; Si -1.43 0.88 -7.08"}}], "doubts": ["Some of these results are doubtful; see the notes after them."], "notes_on_the_results": {"doubts": ["The state at 0.6 Å isn't the lowest that was found. A structure with one of the film's atoms moved by over 1.5 Å lies 0.11 eV lower, in rev-vdW-DF2 on the structures' mesh, and such structures weren't sought for themselves.", "The state at 2.8 Å isn't the lowest that was found. A structure with one of the film's atoms moved by over 1.5 Å lies 0.22 eV lower, in rev-vdW-DF2 on the structures' mesh, and such structures weren't sought for themselves."]}, "run_times": ["rev-vdW-DF2 single points on a crystal at several volumes in VASP, 3 runs (2 to 6 atoms): 395 to 784 s each on 16 vCPUs (AMD EPYC).", "RPBE single points on a crystal at several volumes in VASP, 3 runs (2 to 6 atoms): 23 to 281 s each on 16 vCPUs (AMD EPYC).", "BEEF-vdW single points on a crystal at several volumes in VASP, 3 runs (2 to 6 atoms): 395 to 917 s each on 16 vCPUs (AMD EPYC).", "r²SCAN+rVV10 single points on a crystal at several volumes in VASP, 3 runs (2 to 6 atoms): 160 to 1,004 s each on 16 vCPUs (AMD EPYC).", "a search with the learned potential PET-MAD, 5 runs (60 atoms): 54 to 88 s each on 16 vCPUs (AMD EPYC, Intel Xeon).", "rev-vdW-DF2 relaxation of a slab in VASP, with the learned potential PET-MAD choosing the steps, 9 runs (60 atoms): 576 to 1,785 s each on 16 vCPUs (AMD EPYC, Intel Xeon).", "rev-vdW-DF2 single point on a slab in VASP, with Bader's charges by critic2, 5 runs (60 atoms): 597 to 2,374 s each on 16 vCPUs (AMD EPYC, Intel Xeon).", "RPBE, BEEF-vdW and r²SCAN+rVV10 single points on a slab in VASP, 5 runs (60 atoms): 2,245 to 4,523 s each on 16 vCPUs (AMD EPYC, Intel Xeon).", "rev-vdW-DF2 test for spin in VASP, 5 runs (60 atoms): 1,226 to 1,679 s each on 16 vCPUs (AMD EPYC, Intel Xeon)."]}